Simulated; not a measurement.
{"formula": "La3TaO7", "space_group": "Cmcm", "property": "band gap under pressure", "method": {"name": "r²SCAN, from cells of slightly less and more volume with the shape and atoms relaxed, at 0 K", "program": "dft", "known_error": "In our tests of r²SCAN on nine mostly stiff crystals without moments, the gap's dE/d ln V was on average 1.0 eV from the measured one and its dE/dP 7 meV per GPa, though a soft crystal's error per GPa can be many times that."}, "notes": ["The slopes leave out spin–orbit coupling, which can change them.", "The remaining notes are on the crystal's structure and ground state.", "A crystal with this formula and space group has been made, but this one began from another, predicted structure, and needn't have the same arrangement of atoms.", "In a wide-gap oxide of Ti, V, Nb, Ta, Mo or W, the gap in r²SCAN is typically 0 to 15% below the measured edge of absorption, by our tests."], "caution": "Some of these results are doubtful; see the notes after them.", "structure": {"cell": {"a": 7.731, "b": 11.073, "c": 7.825}, "sites": [["La", "4a", 0, 0, 0], ["La", "8g", 0.2345, 0.2661, 0.25], ["Ta", "4b", 0, 0.5, 0], ["O", "4c", 0, 0.1333, 0.25], ["O", "4c", 0, 0.4513, 0.25], ["O", "4c", 0, 0.8715, 0.25], ["O", "16h", 0.1884, 0.3789, 0.5264]], "relaxed_in": "r²SCAN", "starting_structure": "a guess, made by putting other elements into another crystal's structure, and relaxing or resizing it with learned potentials"}, "values": {"gap_slope_with_pressure_meV_per_GPa": -2.6, "gap_slope_with_log_volume_eV": 0.38, "least_direct_gap_slope_with_log_volume_eV": 0.0, "hydrostatic_bulk_modulus_GPa": 148}, "ground_state": {"method": "r²SCAN", "program": "dft", "energy_above_hull_meV_per_atom": 6, "band_gap_eV": 4.16, "band_gap_with_spin_orbit_eV": 4.07, "magnetic_order": "none"}, "notes_on_the_results": {"notes": ["With 2% less and more volume (steps of 0.02 in ln V), and the shape and atoms relaxed, the pressure changes by +3.08 and −2.82 GPa, which is a bulk modulus of 148 GPa. Each 1% of volume changes a by 0.47%, b by 0.30% and c by 0.23%.", "The r²SCAN gap changes by −10 meV when squeezed and by +5 meV when stretched, so dE/d ln V is 0.38 eV and dE/dP is −2.6 meV per GPa. The two sides differ, so that slope is rough.", "The least direct gap changes by −2 meV when squeezed and by −2 meV when stretched, so its dE/d ln V is 0.00 eV and its dE/dP is 0.0 meV per GPa. The two sides differ, so that slope is rough.", "A slope of under 1 eV in the volume is within the method's error, so even its sign is unsure.", "The remaining notes are on the crystal's structure and ground state.", "The crystal lies 6 meV per atom above another structure of this formula, one from the Materials Project in space group Cmcm too but with its atoms arranged differently."]}, "run_times": {"this_property": ["r²SCAN relaxation in a fixed cell, 6 runs (22 atoms, 128 k-points): from 16 s (2 steps) to 26 s (5 steps) on 16 vCPUs (AMD EPYC), summing to 2.1 min.", "r²SCAN single point with band energies, 3 runs (22 atoms, 36 k-points, bands at 38 k-points): 10 to 12 s each on 16 vCPUs (AMD EPYC), summing to 32 s.", "Together these used 43 vCPU-minutes."]}}